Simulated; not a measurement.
{"formula": "VPd12Cu3", "space_group": "P4/mmm", "property": "magnetic ground state among collinear orders", "method": {"name": "r²SCAN", "program": "dft", "known_error": "On metals of V to Ni other than oxides and halides in our tests, it told rightly whether a magnet has a net moment or is an antiferromagnet in 82 of 96, made strong magnets' net moments 14% too large on average, and gave moments to 13 of 22 that have no magnetic order. Its competing phases and elements may have used any of our builds. Put on one zero, their energies agreed within 0.13 meV per atom in nine of ten, but about one magnetic run in fifty ended in another state."}, "notes": ["The moments are spins alone, and a site's is that within a sphere whose radius is about 0.4 of its atom's shortest bond.", "Plain r²SCAN's moments in the antiferromagnetic metals that we tested were about right where the measured ones are large, but 1 to 2 μB too high where those are about 2 μB or less. Plain r²SCAN also gives moments, small or large, to many metals that have no magnetic order."], "caution": "Some of these results are doubtful; see the notes after them.", "structure": {"cell": {"a": 3.846, "c": 15.394}, "sites": [["V", "1a", 0, 0, 0], ["Pd", "1c", 0.5, 0.5, 0], ["Pd", "1d", 0.5, 0.5, 0.5], ["Pd", "2h", 0.5, 0.5, 0.2506], ["Pd", "4i", 0, 0.5, 0.1246], ["Pd", "4i", 0, 0.5, 0.376], ["Cu", "1b", 0, 0, 0.5], ["Cu", "2g", 0, 0, 0.2522]], "relaxed_in": "r²SCAN", "starting_structure": "a calculated one from the Alexandria database"}, "values": {"magnetic_order": "antiferromagnetic", "kind_of_order_is_decided_in_this_method": true, "net_moment_μB_per_formula_unit": 0.0, "site_moments_μB": {"V": [1.56, -1.56]}, "list_of_orders": [{"order": "the ground state's order (spins opposed in all of the V–V pairs at 3.85 Å and none at 15.39 Å)", "energy_meV_per_magnetic_atom": -59}, {"order": "spins opposed in all of the V–V pairs at 3.85 Å and all at 15.39 Å", "energy_meV_per_magnetic_atom": -44}, {"order": "parallel spins", "energy_meV_per_magnetic_atom": 0}, {"order": "spins opposed in none of the V–V pairs at 3.85 Å and all at 15.39 Å", "energy_meV_per_magnetic_atom": 4.9}]}, "ground_state": {"method": "r²SCAN", "program": "dft", "energy_above_hull_meV_per_atom": 21}, "notes_on_the_results": {"notes": ["By their coarse meshes of k-points, the list's energies can be several meV off.", "Spins are opposed in all of the V–V pairs at 3.85 Å and in none at 5.44 Å. The spins form alternating (110) layers, 2.7 Å apart.", "This is the lowest state found from seven collinear starts. The list's distances and energies, per V, are from rougher runs with fewer k-points, on the structure relaxed from parallel spins. With the full k-points, and relaxed only where that promised a gain, this state lies 62 meV per V below parallel spins. Relaxing this order promised next to no gain, so its structure is the one to which the parallel start relaxed. The list leaves out further states, from +33 up."]}}